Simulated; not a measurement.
{"formula": "WPO5", "space_group": "P2_12_12_1", "property": "a calculation that gave no result", "of": {"calculation": "a fit to the energies of spin orders", "settings": {"transition": "Curie"}}, "method": {"name": "a fit to the energies of spin orders, for the crystal as relaxed in r²SCAN+U (U = 3 eV on W)", "program": "The DFT code for the ground state"}, "notes": ["Those differ slightly, which adds to the error of any difference between the runs, and can by itself fail a check.", "The remaining notes are on the crystal's structure and ground state.", "A real form can lie above another if it is made at high pressure or temperature. DFT can also misrank two forms, as r²SCAN puts rutile above anatase, and hcp Co above bcc.", "The gap in r²SCAN+U may be too narrow, but a U on Mo or W can also open a gap in a crystal that is really a metal.", "The magnetic orders were compared without spin–orbit coupling, which is strong on W, and can change which is lowest.", "r²SCAN+U can choose the wrong magnetic order, or give one to a crystal that really has none.", "A U can give moments to a compound with one d electron that really has none, as it does the metal SrVO₃, and VO₂, whose ions really pair.", "With a U, an order of the d orbitals can distort a crystal far more than it really does."], "caution": "The crystal's structure or ground state is in some doubt; see the notes after the results.", "structure": {"cell": {"a": 5.285, "b": 12.313, "c": 13.058}, "sites": [["W", "4a", 0.2437, 0.1003, 0.3998], ["W", "4a", 0.2467, 0.4016, 0.4044], ["P", "4a", 0.2261, 0.3684, 0.7699], ["P", "4a", 0.2326, 0.1313, 0.7698], ["O", "4a", 0.0263, 0.0784, 0.5182], ["O", "4a", 0.027, 0.4207, 0.5109], ["O", "4a", 0.0289, 0.6194, 0.7763], ["O", "4a", 0.042, 0.8795, 0.7697], ["O", "4a", 0.0561, 0.881, 0.1931], ["O", "4a", 0.0774, 0.6192, 0.1875], ["O", "4a", 0.2281, 0.5583, 0.3618], ["O", "4a", 0.2325, 0.942, 0.3624], ["O", "4a", 0.248, 0.7501, 0.3184], ["O", "4a", 0.2493, 0.2505, 0.4188]], "relaxed_in": "r²SCAN+U (U = 3 eV on W)", "starting_structure": "a measured one from the Crystallography Open Database"}, "ground_state": {"method": "r²SCAN+U", "program": "dft", "energy_above_hull_meV_per_atom": 18, "magnetic_order": "ferromagnetic", "kind_of_order_is_decided_in_this_method": false}, "notes_on_the_results": {"notes": ["The calculation in r²SCAN+U (U = 3 eV on W) gave no ordering temperature. The couplings were to be fitted to the energies of collinear orders. 13 runs were made, in cells of up to 112 atoms, of which 11 are left out, for moments that changed their sizes or directions. The k-meshes have 8 to 12 points. That leaves too few to fix the couplings, so there are no values. Spins that turn over or change size with their order don't follow a Heisenberg model.", "The remaining notes are on the crystal's structure and ground state.", "The crystal's relaxation began in space group Pnma with 56 atoms in the primitive cell, and didn't keep that symmetry.", "The crystal lies 18 meV per atom above another structure of this formula, one from the Materials Project in space group P2_12_12_1 too but with its atoms arranged differently.", "The magnetic order is undecided, since the lowest states are too close to rank with confidence."]}, "run_times": {"this_calculation": ["r²SCAN+U single point, 10 runs (spin-polarised): from 36 s (56 atoms, 12 k-points) to 2.3 min (112 atoms, 8 k-points) on 16 vCPUs (AMD EPYC), summing to 9.7 min.", "r²SCAN+U single point, 3 runs (spin-polarised): from 3.3 min (56 atoms, 12 k-points) to 13 min (112 atoms, 8 k-points) on 16 vCPUs (AMD EPYC), summing to 20 min.", "Together these used 8.0 vCPU-hours."]}}